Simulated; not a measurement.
{"formula": "CuGaI2Br2", "space_group": "C2", "property": "relaxed structure and formation energy", "method": {"name": "r²SCAN+rVV10", "program": "dft"}, "notes": ["A learned potential took the relaxation's first steps, and DFT finished it. No distortion of lower symmetry was looked for, except any that an order of spins or orbitals brings, so the crystal may be unstable against one.", "The values with spin–orbit coupling rest on a further run, with no atom moved. All the others leave it out.", "The hull is built from a list of measured and predicted phases of these elements, in the same method. Most of those were relaxed by a learned potential and then loosely by DFT, which in a few left the potential's cell as it was.", "In our tests the cohesive energies of 22 transition metals missed by 0.4 eV per atom on average, and a compound carries its elements' errors in proportion.", "Our list of phases has no other structure of this formula, so none was compared.", "r²SCAN binds monovalent Cu in halides too weakly against divalent Cu and the metal, by 0.3 to 0.5 eV for each Cu atom in our tests against measurement. So it makes the real CuCl, CuBr and CuI unstable, and halides with less Cu too stable.", "r²SCAN+rVV10 puts Cu's and Ag's filled d levels too high, so such a compound's gap is typically 1 to 2 eV too narrow, and can close."], "values": {"formation_energy_eV_per_atom": -0.598, "energy_above_hull_meV_per_atom": 4, "cohesive_energy_eV_per_atom": 2.77, "band_gap_eV": 2.05, "gap_is_direct": false, "least_direct_gap_eV": 2.08, "density_g_per_cm3": 4.72, "volume_Å3_per_atom": 32.04, "magnetic_order": "none", "formation_energy_with_spin_orbit_eV_per_atom": -0.589, "band_gap_with_spin_orbit_eV": 1.99, "least_direct_gap_with_spin_orbit_eV": 2.01, "dimensions_of_bonding": 3, "is_polar": true, "nearest_neighbours_Å": {"Ga–Br": 2.37, "Cu–Br": 2.46, "Ga–I": 2.55}, "neighbours": {"Cu": "2 Br at 2.46 Å and 2 I at 2.57 Å [CuBr₂I₂ tetrahedron, angles 104 to 115°]", "Ga": "2 Br at 2.37 Å and 2 I at 2.55 Å [GaBr₂I₂ tetrahedron]", "I": "1 Ga at 2.55 Å and 1 Cu at 2.57 Å (Ga–I–Cu 107°)", "Br": "1 Ga at 2.37 Å and 1 Cu at 2.46 Å (Ga–Br–Cu 110°)"}, "shortest_distances_of_other_pairs_Å": {"Cu–Ga": 3.96}, "lowest_mixture_of_other_formulas": [{"formula": "CuGaBr4", "space_group": "P-42c", "share_of_atoms": 0.5, "formation_energy_eV_per_atom": -0.753, "structure_is_from": "the Materials Project"}, {"formula": "CuGaI4", "space_group": "I-4", "share_of_atoms": 0.5, "formation_energy_eV_per_atom": -0.452, "structure_is_from": "the Materials Project"}], "energy_above_that_mixture_meV_per_atom": 4}, "structure": {"cell": {"a": 8.427, "b": 10.915, "c": 5.868, "beta": 134.56}, "sites": [["Cu", "2a", 0, 0, 0], ["Ga", "2b", 0, 0.756, 0.5], ["I", "4c", 0.2461, 0.6256, 1.0069], ["Br", "4c", 0.2306, 0.8783, 0.4954]], "relaxed_in": "r²SCAN+rVV10", "before_relaxation": {"source": "a calculated one from the Open Quantum Materials Database", "space_group": "C2", "cell": {"a": 8.632, "b": 11.194, "c": 6.034, "beta": 134.18}, "sites": [["Cu", "2a", 0, 0, 0], ["Ga", "2b", 0, 0.7553, 0.5], ["I", "4c", 0.2455, 0.6255, 0.9958], ["Br", "4c", 0.2203, 0.8781, 0.4844]]}}, "notes_on_the_results": {"notes": ["Through its 2 I and 2 Br, Cu shares corners with 4 Ga. Through its 2 I and 2 Br, Ga shares corners with 4 Cu.", "The formation energy is relative to fcc Cu, α-Ga, solid I₂ and solid Br₂.", "No moments survive from a start with parallel spins.", "The band gap is indirect, from Γ to the zone-boundary point k = (1, 0, −0.5). The least direct gap lies at Γ. Here k is in the reciprocal axes of the conventional cell."], "on_the_method": {"known_error": "On compounds with a large volume per atom in our tests, it missed measured formation enthalpies by 0.06 eV per atom and volumes by 1.7% on average. Its competing phases and elements may have used any of our builds. Put on one zero, their energies agreed within 0.13 meV per atom in nine of ten, but about one magnetic run in fifty ended in another state."}}, "run_times": {"relaxation_and_ground_state": ["The learned potential PET-MAD, first guess at the structure, which DFT may not use (6 atoms): 11 s on 4 vCPUs (Intel Xeon).", "r²SCAN+rVV10 single point, 3 runs (6 atoms): from 6 s (32 k-points) to 19 s (200 k-points) on 4 vCPUs (AMD EPYC), summing to 39 s.", "r²SCAN+rVV10 relaxation (6 atoms, 60 k-points, 6 steps): 20 s on 4 vCPUs (AMD EPYC).", "r²SCAN+rVV10 single point with band energies, 3 runs (6 atoms, 60 k-points): from 10 s (bands at 15 k-points) to 15 s (bands at 109 k-points) on 4 vCPUs (AMD EPYC), summing to 37 s.", "r²SCAN+rVV10+SOC single point with band energies (6 atoms, 32 k-points, bands at 10 k-points): 6 s on 16 vCPUs (AMD EPYC).", "Together these used 8.7 vCPU-minutes."]}}